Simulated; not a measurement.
{"formula": "Rb2PtS2", "space_group": "Cmc2_1", "property": "band gap", "method": {"name": "HSE06, without phonons or spin–orbit coupling, but for the values that name the coupling", "program": "dft", "known_error": "In our tests on nine compounds of Pd, Pt or Ir without moments, none an oxide, fluoride or chloride, HSE06 missed the measured gap by 0.3 eV on average, either way."}, "notes": ["HSE06's band edges were sought on its k-mesh, at points where the ground state's bands lie at or near their edges, and where its own levels pointed to a narrower gap. So a place that symmetry doesn't fix is usually taken from those bands, and is only rough.", "The change that spin–orbit coupling makes to the gap is from HSE06 made self-consistent with it.", "Coordinates of k are in the reciprocal axes of the conventional cell."], "values": {"band_gap_eV": 2.41, "gap_type": "indirect", "valence_top_at": "Γ", "conduction_bottom_at": "near k = (0.25, 0.32, 0)", "least_direct_gap_eV": 2.89, "least_direct_gap_at": "near k = (0.19, 0, 0)", "band_gap_with_spin_orbit_eV": 2.4, "least_direct_gap_with_spin_orbit_eV": 2.84}, "structure": {"cell": {"a": 3.635, "b": 12.014, "c": 12.196}, "sites": [["Rb", "4a", 0, 0.0778, 0], ["Rb", "4a", 0, 0.3291, 0.2072], ["Pt", "4a", 0, 0.3715, 0.8681], ["S", "4a", 0, 0.0557, 0.2651], ["S", "4a", 0, 0.2001, 0.4713]], "relaxed_in": "r²SCAN+rVV10", "starting_structure": "a guess, made by putting other elements into another crystal's structure, and relaxing or resizing it with learned potentials"}, "ground_state": {"method": "r²SCAN+rVV10", "program": "dft", "energy_above_hull_meV_per_atom": 31, "band_gap_eV": 1.49, "band_gap_with_spin_orbit_eV": 1.47, "magnetic_order": "none"}, "notes_on_the_results": {"notes": ["The remaining notes are on the crystal's structure and ground state.", "The crystal lies 31 meV per atom above another structure of this formula, a measured one (COD 1534324) in space group Immm."]}, "run_times": {"this_property": ["HSE06 single point with band energies, 2 runs (10 atoms): 9 s (12 k-points, bands at 2 k-points) and 35 s (96 k-points, bands at 3 k-points) on 16 vCPUs (Intel Xeon).", "HSE06+SOC single point with band energies (10 atoms, 12 k-points, bands at 2 k-points): 98 s on 16 vCPUs (Intel Xeon).", "Together these used 38 vCPU-minutes."]}}